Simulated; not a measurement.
{"formula": "Sc4BS3", "space_group": "Cmmm", "property": "orbital make-up of the electronic states", "method": {"name": "r²SCAN, with Löwdin's projections of the states", "program": "our DFT code", "known_error": "In our tests on 61 crystals, our DFT code and VASP agreed within 0.05 eV on a centre and 1 point on a share nine times in ten, but another choice of orbitals often changes a share by 10 to 60% of itself, and typically moves a centre by 0.1 eV, or by 0.3 for an early metal's d and 0.7 for a metal's p."}, "notes": ["Our DFT code projects the states on free atoms' orbitals, made orthogonal by Löwdin's method, and our own script averages over energy, so counts and shares are approximate.", "A shell's centre is the mean energy of the middle 80% of its filled states, over all its element's atoms, and its marks are the means around their 10% and 90% points. Its count includes its share of the bonds, so a formally empty shell has one too.", "Energies are from the Fermi level, and states are counted down to −17 eV. A shell may have gaps between its marks, so its centre is a mean and needn't be a level. Weight in a distant band can pull a mark far out, and the centre too.", "Densities of states are of both spins, and are converged to about 5%, except beside narrow peaks and in dips. Those at the Fermi level are averaged over about 0.1 eV, so beside a steep edge they take in its tail.", "The rest of the states lies in shells that aren't named, such as most elements' outer s, or in no orbital, as between the atoms. Most metals' empty p shells aren't projected on, so their neighbours' counts and shares take in part of that weight.", "The d shell of Sc is wide enough to take in part of the neighbours' states, so its weight in the filled states and at the Fermi level can be too high."], "values": {"filled_shells": {"Sc 3d": {"electrons_per_atom": 1.8, "centre_eV": -3.13, "lower_mark_eV": null, "upper_mark_eV": -0.6}, "B 2p": {"electrons_per_atom": 2.8, "centre_eV": -1.39, "lower_mark_eV": -3.0, "upper_mark_eV": -0.8}, "S 3p": {"electrons_per_atom": 4.8, "centre_eV": -4.97, "lower_mark_eV": -6.4, "upper_mark_eV": -3.7}}, "states_at_the_fermi_level_per_eV_per_atom": 0.23, "mean_states_per_eV_per_atom_in_ranges_from_the_fermi_level": {"−1.5 to 0 eV": 0.42, "−0.3 to 0 eV": 0.23, "0 to 0.3 eV": 0.3, "0 to 1.5 eV": 0.45}, "shares_at_the_fermi_level_percent": {"Sc 3d": 80, "B 2p": 7, "S 3p": 7, "the rest": 6}, "states_at_the_fermi_level_per_eV_per_atom_of_its_element": {"Sc 3d": 0.37, "B 2p": 0.13, "S 3p": 0.043}}, "structure": {"cell": {"a": 7.364, "b": 10.317, "c": 3.617}, "sites": [["Sc", "4g", 0.2754, 0, 0], ["Sc", "4j", 0, 0.2687, 0.5], ["B", "2c", 0.5, 0, 0.5], ["S", "2d", 0, 0, 0.5], ["S", "4e", 0.25, 0.25, 0]], "relaxed_in": "r²SCAN", "starting_structure": "a calculated one from the Alexandria database"}, "ground_state": {"method": "r²SCAN", "program": "our DFT code", "energy_above_hull_meV_per_atom": 21, "magnetic_order": "none"}, "notes_on_the_results": {"notes": ["Part of Sc 3d lies far down, among the s bands, which pull its lower mark down to −8.3 eV, so that isn't given as a value.", "Within 1.5 eV of the Fermi level the density of states, per eV and atom and averaged over about 0.1 eV, is highest (0.92) at −1.15 eV. It stays above half of that from −1.73 to −0.98 eV, which reaches beyond those 1.5 eV. Within 1.5 eV of the Fermi level it is lowest (0.16) at −0.50 eV."]}, "run_times": {"this_property": ["Our DFT code, r²SCAN single point with density of states (8 atoms, 360 k-points, 2,178-point k-mesh for the density of states): 13 s on 16 vCPUs (AMD EPYC)."]}}